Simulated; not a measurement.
{"formula": "CdGeAsP", "space_group": "I2_12_12_1", "property": "surface energy and band edges", "of": {"face": "(1 1 0)", "terminations": ["P, with CdGe at 0.15 Å beneath it as cut", "As, with CdGe at 0.10 Å beneath it as cut"]}, "method": {"name": "r²SCAN on a slab, with HSE06 for the band edges that are marked so", "program": "dft", "known_error": "In our tests on ten faces, ionisation energies were on average 0.4 eV off in HSE06 and 0.8 in r²SCAN, and up to 1.1 and 1.7 too low (MgO), and seven faces' affinities 0.3 and 0.4 eV off on average, and up to 0.9 and 1.2; the surface energy is untested."}, "notes": ["The cut breaks 2.2 Cd–As (2.63 Å), 2.2 Cd–P (2.58 Å), 2.2 Ge–As (2.43 Å) and 2.2 Ge–P (2.35 Å) bonds per nm², for the two new faces together.", "The slab's two sides differ, so its energy and stress are their means, and any pair of numbers is in the order of the terminations.", "The slab is bare and stoichiometric. A learned potential (PET-OMat) chose its cut and starting positions, from which r²SCAN relaxed it, with its middle held. A reconstruction may have been missed."], "structure": {"cell": {"a": 5.821, "b": 5.907, "c": 11.077}, "sites": [["Cd", "4c", 0, 0.25, 0.1162], ["Ge", "4c", 0, 0.25, 0.622], ["As", "4a", 0.2748, 0, 0.25], ["P", "4b", 0.25, 0.5369, 0]], "relaxed_in": "r²SCAN", "starting_structure": "a calculated one from the Materials Project", "slab": {"atoms": 40, "thickness_A": 20.7, "surface_cell": {"a": 6.92, "b": 6.92, "gamma": 106.4}}}, "values": {"mean_surface_energy_J_per_m2": 0.64, "ionisation_energy_eV": [5.18, 5.13], "electron_affinity_eV": [4.5, 4.46], "ionisation_energy_hse06_eV": [5.37, 5.32], "electron_affinity_hse06_eV": [4.31, 4.27], "mean_tensile_surface_stress_averaged_over_directions_N_per_m": 0.8, "outer_atoms_move_out_from_slab_middle_A": [{"P": 0.26}, {"As": 0.43}]}, "ground_state": {"method": "r²SCAN", "program": "dft", "energy_above_hull_meV_per_atom": 6, "magnetic_order": "none"}, "notes_on_the_results": {"notes": ["The remaining notes are on the crystal's structure and ground state.", "At its size, the gap in r²SCAN is typically 20 to 40% too narrow, by our tests, and can be under half the real one."]}, "run_times": {"this_property": ["The learned potential PET-OMat, first guess at the structure, which DFT may not use (8 atoms): 11 s on 4 vCPUs (Intel Xeon).", "The learned potential PET-OMat, screening and relaxations of candidate slabs, 4 runs (at most 128 atoms): from 55 s (1 face) to 5.6 min (14 faces) on 16 vCPUs, summing to 8.7 min.", "r²SCAN single point, 25 runs: from 20 s (16 atoms, 112 k-points) to 3.9 min (64 atoms, 48 k-points, cell with vacuum) on 16 vCPUs (AMD EPYC), summing to 30 min.", "r²SCAN single point, 4 runs: from 16 s (8 atoms, 175 k-points) to 45 s (16 atoms, 105 k-points) on 4 vCPUs (AMD EPYC), summing to 2.1 min.", "r²SCAN relaxation in a fixed cell, 8 runs (cell with vacuum): from 37 s (24 atoms, 16 k-points, 6 steps) to 3.4 min (64 atoms, 12 k-points, 8 steps) on 16 vCPUs (AMD EPYC), summing to 13 min.", "r²SCAN single point with band energies, 4 runs (cell with vacuum): from 1.7 min (40 atoms, 25 k-points, bands at 20 k-points) to 3.1 min (64 atoms, 15 k-points, bands at 17 k-points) on 16 vCPUs (AMD EPYC), summing to 9.9 min.", "r²SCAN single point with band energies, 2 runs (8 atoms, bands at 1 k-point): 8 s (75 k-points) and 11 s (5×5×5 k-mesh) on 4 vCPUs (AMD EPYC).", "HSE06 single point with band energies (8 atoms, 75 k-points, bands at 3 k-points): 33 s on 16 vCPUs (AMD EPYC).", "HSE06 single point, 3 runs (cell with vacuum): from 7.5 min (24 atoms, 9 k-points) to 93 min (48 atoms, 6 k-points) on 16 vCPUs (AMD EPYC), summing to 2.8 h.", "Together these used 61 vCPU-hours.", "These runs were for 6 cuts of its faces together."]}}